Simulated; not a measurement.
{"formula": "InZrI6", "space_group": "C2", "property": "effective masses", "method": {"name": "r²SCAN+rVV10 without spin–orbit coupling or phonons, as the bare bands' conductivity masses, averaged over each edge's carriers at 300 K", "program": "The DFT code and BoltzTraP2 26.3.1", "known_error": "We have no test on magnets, whose masses depend strongly on the functional."}, "notes": ["The layers lie in the ab plane.", "A carrier's mass is the harmonic mean over directions.", "The distance to the next band is the least at one k-point, among the states within 0.1 eV of the edge.", "The moments are held in their order, which a real crystal may have lost at 300 K. Another order, even of nearly the same energy, can halve or double a heavy mass.", "Values are capped at 50 mₑ. A heavier mass is only rough, and the interpolation's noise can make it far too light.", "The remaining notes are on the crystal's structure and ground state.", "With spin–orbit coupling a gap in r²SCAN+rVV10 is usually too narrow, so it needn't be nearer the real one than the gap without.", "r²SCAN+rVV10 can choose the wrong magnetic order, or give one to a crystal that really has none."], "caution": "Some of these results are doubtful; see the notes after them.", "values": {"electron_mass_mₑ": 2.4, "electron_masses_by_direction_mₑ": {"along a": 1.4, "along b": 2.0, "normal to the ab plane": "over 50"}, "electron_mass_within_layers_mₑ": 1.6, "electron_density_of_states_mass_mₑ": 5.5, "effective_density_of_conduction_states_at_300_K_per_cm3": 3.2e+20, "distance_to_the_next_conduction_band_of_its_spin_eV": 0.59, "hole_mass_mₑ": 1.8, "hole_masses_by_direction_mₑ": {"along b": 1.1, "along a": 1.5, "normal to the ab plane": 26}, "hole_mass_within_layers_mₑ": 1.2, "hole_density_of_states_mass_mₑ": 6.1, "effective_density_of_valence_states_at_300_K_per_cm3": 3.7e+20, "distance_to_the_next_valence_band_of_its_spin_eV": 1.35}, "structure": {"cell": {"a": 7.4, "b": 12.804, "c": 7.215, "beta": 109.98}, "sites": [["In", "2a", 0, 0, 0], ["Zr", "2a", 0, 0.6667, 0], ["I", "4c", 0.237, 0.8263, 0.2491], ["I", "4c", 0.2424, 0.5092, 0.2469], ["I", "4c", 0.2365, 0.666, 0.7564]], "relaxed_in": "r²SCAN+rVV10", "starting_structure": "a calculated one from the Open Quantum Materials Database"}, "ground_state": {"method": "r²SCAN+rVV10", "program": "dft", "energy_above_hull_meV_per_atom": 27, "magnetic_order": "antiferromagnetic"}, "notes_on_the_results": {"notes": ["Spin–orbit coupling, which is left out, takes much of r²SCAN+rVV10's gap, so the real masses may be far from these, and even several times lighter.", "Electrons: 1.41 mₑ along a, 1.97 along b and 84 normal to the ab plane, with a harmonic mean of 2.44. Within the layers the mass runs from 1.41 mₑ along a to 1.97 along b, with a harmonic mean of 1.64. Their density-of-states mass, with all bands and valleys, is 5.50 mₑ. At the edge's own wavevector, the next band of its spin lies 0.70 eV higher. Among the states within 0.1 eV of the edge, that vertical distance falls to about 0.59 eV.", "The gap of these bands, 0.10 eV, is well under HSE06's, 0.39, so their edges may be other states than the real ones, or have other shapes.", "The magnetic cell is twice as large as the crystal's primitive cell. That folds the bands, so the next band can be the same one, brought from another wavevector.", "The remaining notes are on the crystal's structure and ground state.", "In r²SCAN+rVV10, a gap as narrow as this crystal's is often half the real one, or less."]}, "run_times": {"this_property": ["r²SCAN+rVV10 single point with band energies, 6 runs (16 atoms, 144 k-points, spin-polarised): from 34 s (bands at 2 k-points) to 11 min (bands at 320 k-points) on 16 vCPUs, summing to 27 min.", "BoltzTraP2, band interpolation and Boltzmann transport (16 atoms, 4 bands, 504 irreducible k-points): 3 s on 4 vCPUs (AMD EPYC).", "Together these used 7.1 vCPU-hours."]}}